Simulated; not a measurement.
{"material": "amorphous Cu₆₄Y₂₃Ti₁₃", "nominal_atomic_percent": {"Cu": 64.0, "Ti": 13.0, "Y": 23.0}, "how_its_cells_were_made": "The learned potential PET-MAD-S 1.6 cooled 6 melts of about 100 atoms (starting temperature 1600 to 1800 K) at 12 to 14 K/ps, with its pressure corrected to DFT's, to 45% of their starting temperature, and then to 300 K in a few ps. VASP, in r²SCAN at one k-point, without spin, then relaxed each glass's atoms and volume at 0 K. So fast a quench leaves more disorder than a real glass has, and the composition may really crystallise or unmix.", "cell": "Number 1 of 6. One cell's values scatter about the glass's.", "atoms_in_the_cell": {"Cu": 63, "Ti": 13, "Y": 23}, "structure": {"method": "A learned potential's quench, relaxed in r²SCAN by VASP.", "cubic_cell_side_angstrom": 11.843, "positions_angstrom": {"Cu": [[5.23, 5.47, 0.78], [3.24, 1.63, 4.08], [1.59, 9.32, 4.1], [0.32, 4.19, 1.7], [4.07, 4.41, 2.57], [0.66, 4.57, 9.21], [10.28, 10.96, 6.65], [9.92, 1.04, 5.0], [9.04, 7.04, 11.44], [0.21, 2.1, 3.31], [8.69, 8.96, 6.45], [11.78, 9.87, 1.07], [0.65, 10.32, 8.5], [3.09, 9.62, 9.39], [2.86, 5.61, 9.53], [4.4, 9.7, 2.07], [11.56, 0.81, 8.15], [8.82, 1.83, 0.66], [0.49, 9.5, 6.23], [2.62, 1.09, 11.57], [6.6, 7.15, 10.78], [7.65, 10.54, 8.26], [6.26, 8.92, 6.83], [5.83, 9.32, 4.2], [1.09, 2.88, 7.39], [10.07, 0.82, 2.55], [9.18, 6.35, 7.4], [5.25, 11.12, 7.82], [5.6, 9.79, 11.84], [7.7, 1.47, 3.57], [8.29, 8.86, 3.9], [0.9, 2.24, 9.93], [11.23, 5.17, 3.83], [4.18, 7.46, 8.67], [3.01, 10.39, 11.74], [2.21, 5.94, 1.62], [10.61, 8.72, 7.92], [1.82, 7.07, 5.75], [8.93, 6.33, 3.12], [1.13, 6.97, 3.5], [11.21, 3.15, 5.41], [6.61, 5.11, 2.8], [0.33, 5.19, 6.71], [3.15, 3.29, 8.81], [4.85, 1.95, 10.49], [0.88, 6.25, 11.07], [8.3, 5.44, 9.63], [9.38, 9.03, 1.44], [4.63, 0.11, 0.84], [7.29, 4.55, 7.31], [9.32, 4.83, 5.42], [8.27, 2.59, 5.88], [1.3, 8.83, 11.14], [6.46, 6.75, 8.13], [5.29, 0.5, 3.38], [10.63, 6.34, 9.49], [3.71, 10.7, 4.16], [3.38, 2.51, 6.44], [4.78, 11.41, 10.28], [4.46, 0.44, 5.86], [2.35, 2.53, 2.08], [1.95, 8.6, 1.74], [8.85, 0.96, 7.95]], "Ti": [[7.76, 5.02, 0.43], [5.81, 9.19, 9.32], [10.4, 1.62, 10.28], [9.88, 10.86, 9.31], [7.37, 0.27, 10.4], [10.48, 4.3, 11.22], [8.46, 8.05, 9.02], [8.07, 9.59, 11.07], [0.53, 11.44, 10.79], [11.78, 1.83, 0.71], [9.89, 11.39, 0.15], [10.72, 8.82, 10.67], [8.05, 2.96, 10.55]], "Y": [[9.37, 3.51, 2.8], [2.51, 3.88, 11.59], [0.98, 0.52, 5.58], [3.46, 9.34, 6.51], [5.89, 2.53, 1.23], [7.29, 11.12, 1.96], [2.77, 0.56, 8.63], [10.64, 10.28, 3.72], [1.19, 7.5, 8.51], [6.88, 7.75, 1.69], [3.91, 5.37, 6.88], [1.9, 4.17, 4.44], [7.4, 11.39, 5.6], [11.23, 6.93, 1.44], [6.1, 1.96, 7.93], [10.02, 3.59, 7.96], [3.95, 7.24, 3.54], [1.96, 11.59, 2.21], [5.72, 3.17, 4.69], [5.56, 4.71, 9.88], [3.72, 7.56, 11.54], [7.12, 6.68, 5.33], [10.75, 7.37, 5.34]]}}, "density": {"method": "The volume that VASP's r²SCAN gave after the learned potential's quench.", "known_error": "Against 31 measured amorphous metals it was 3% high on average, and its root-mean-square error in a change was 9%.", "g_per_cm3": 6.67}, "resistivity": {"method": "Calculated by the Kubo–Greenwood formula, in r²SCAN without spin, by our plane-wave PAW DFT code, at 500 eV on a shifted 3×3×3 mesh. The formula's delta function is broadened to a half-width of 0.1 eV at 1/e of its height. The conductivity is averaged over the axes. The structure is VASP's relaxed one, with no thermal motion, so the temperature enters only by the Fermi function. Spin–orbit coupling, localisation beyond the cell, and a real sample's impurities, voids and surfaces are left out.", "known_error": "It narrowly missed our bar on 93 measured amorphous metals with under 40% of Mn, Fe and Co. It was about 10% low on average, and the root-mean-square error of the logarithm was 26% (32% among films), against 53% for one constant. By a split made afterwards, the 71 that are based on transition metals give 21% against 28%, with 83% of clearly different pairs in the right order, where our bar is 85%. All ten that measure over 300 µΩ cm came out at 0.4 to 0.7 of that. Only one of the 93 held nitrogen, and none was a boride or phosphide of an early transition metal.", "at_300_k_microohm_cm": 160.0, "at_other_broadenings_microohm_cm": {"0.05 eV": 172.0, "0.2 eV": 151.0, "0.4 eV": 150.0}, "notes_on_the_results": {"cautions": ["Among the checked alloys that were calculated at 100 to 200 µΩ cm, one constant did as well as this method (22%), so a small difference from another such alloy may not be real."]}}, "density_of_states": {"method": "Our sums over the same levels, in r²SCAN without spin, by our plane-wave PAW DFT code, each broadened by exp(−x²/s²) with s = 0.15 eV, and counting both spins.", "known_error": "It wasn't checked against measurements. A measured Sommerfeld coefficient is larger than the bare one, by the electrons' coupling to vibrations and spins.", "at_the_fermi_level_per_ev_and_atom": 0.69}, "run_times": ["r²SCAN ground state and Kubo–Greenwood sums in our DFT code (99 atoms): 385 s on 16 vCPUs (AMD EPYC)."]}